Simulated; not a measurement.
{"formula": "CoAlGe", "space_group": "Pnma", "property": "relaxed structure and formation energy", "method": {"name": "r²SCAN", "program": "dft", "known_error": "On magnetic metals in our tests, it missed measured formation enthalpies by 0.08 eV per atom and volumes by 2% on average. Its competing phases and elements may have used any of our builds. Put on one zero, their energies agreed within 0.13 meV per atom in nine of ten, but about one magnetic run in fifty ended in another state."}, "notes": ["A learned potential took the relaxation's first steps, and DFT finished it. No distortion of lower symmetry was looked for, except any that an order of spins or orbitals brings, so the crystal may be unstable against one.", "The hull is built from a list of measured and predicted phases of these elements, in the same method. Most of those were relaxed by a learned potential and then loosely by DFT, which in a few left the potential's cell as it was.", "In our tests the cohesive energies of 22 transition metals missed by 0.4 eV per atom on average, and a compound carries its elements' errors in proportion.", "The states at the Fermi level are averaged over about 0.1 eV.", "The formation energy is relative to ferromagnetic fcc Co (lower in r²SCAN than its usual form), fcc Al and diamond Ge.", "r²SCAN puts the magnetic metals Cr, Fe and Co too low in energy beside many of their compounds, so one that has been made can seem unstable, most of all where that element is among its competing phases. In our tests, the formation energies of CoSb, Co₂P, Zr₂Co, HfCo₂, FeGe, FeSi and Cr₃Si lay about 0.1 to 0.2 eV per atom above measured ones, but those of Pt's alloys with Cr or Fe (CrPt₃, FePt, FePt₃ and Fe₃Pt) lay about as far below."], "caution": "Some of these results are doubtful; see the notes after them.", "values": {"formation_energy_eV_per_atom": -0.226, "energy_above_hull_meV_per_atom": 133, "cohesive_energy_eV_per_atom": 4.29, "band_gap_eV": 0.0, "states_at_fermi_level_per_eV_per_atom": 0.52, "unenhanced_sommerfeld_coefficient_mJ_per_K2_per_mol_of_atoms": 1.22, "density_g_per_cm3": 6.18, "volume_Å3_per_atom": 14.21, "magnetic_order": "ferromagnetic", "kind_of_order_is_decided_in_this_method": false, "dimensions_of_bonding": 3, "is_polar": false, "nearest_neighbours_Å": {"Co–Ge": 2.35, "Co–Al": 2.4}, "neighbours": {"Co": "4 Ge (1 at 2.35, 1 at 2.36 and 2 at 2.44 Å), 4 Al (1 at 2.40 and 3 at 2.45 Å) and 2 Co at 2.66 Å", "Al": "4 Co (1 at 2.40 and 3 at 2.45 Å) and 6 Ge at 2.69 to 2.89 Å", "Ge": "4 Co (1 at 2.35, 1 at 2.36 and 2 at 2.44 Å) and 6 Al at 2.69 to 2.89 Å"}, "shortest_distances_of_other_pairs_Å": {"Al–Al": 3.79, "Ge–Ge": 3.84}, "lowest_mixture_of_other_formulas": [{"formula": "CoAl", "space_group": "Pm-3m", "share_of_atoms": 0.667, "formation_energy_eV_per_atom": -0.537, "structure_is_from": "the Materials Project"}, {"formula": "Ge", "share_of_atoms": 0.333}], "energy_above_that_mixture_meV_per_atom": 133}, "structure": {"cell": {"a": 7.744, "b": 3.936, "c": 5.594}, "sites": [["Co", "4c", 0.1153, 0.25, 0.0102], ["Al", "4c", 0.3726, 0.25, 0.7703], ["Ge", "4c", 0.363, 0.25, 0.2544]], "relaxed_in": "r²SCAN", "before_relaxation": {"source": "a calculated one from the Alexandria database", "space_group": "Pnma", "cell": {"a": 7.819, "b": 3.985, "c": 5.636}, "sites": [["Co", "4c", 0.1151, 0.25, 0.0094], ["Al", "4c", 0.3731, 0.25, 0.7706], ["Ge", "4c", 0.3633, 0.25, 0.2532]]}}, "notes_on_the_results": {"notes": ["Another structure of this formula, one built by analogy with a form of MnAlGe, in space group P4/nmm, lies 37 meV per atom below the crystal. That structure has a formation energy of −0.263 eV per atom and 14.0 Å³ per atom, and is listed with 6 atoms in its primitive cell. On its own mesh of k-points, that structure's gap is zero in r²SCAN.", "The magnetic order is undecided, since the lowest states are too close to rank with confidence. DFT often gives a metal weak moments that the real one lacks, so this one's may not be real."]}, "run_times": {"relaxation_and_ground_state": ["The learned potential PET-OMat, first guess at the structure, which DFT may not use (12 atoms): 12 s on 4 vCPUs (AMD EPYC).", "r²SCAN single point, 7 runs (12 atoms): from 9 s (200 k-points, light settings) to 76 s (200 k-points, spin-polarised, light settings) on 4 vCPUs, summing to 3.2 min.", "r²SCAN single point, 5 runs: from 6 s (12 atoms, 540 k-points) to 16 s (24 atoms, 5×5×5 k-mesh, spin-polarised, light settings) on 16 vCPUs (AMD EPYC), summing to 62 s.", "r²SCAN relaxation, 2 runs (12 atoms, 210 k-points, spin-polarised, 6 steps): 19 s each on 16 vCPUs (AMD EPYC).", "r²SCAN single point with band energies (12 atoms, 540 k-points, bands at 212 k-points, spin-polarised): 17 s on 16 vCPUs (AMD EPYC).", "Together these used 45 vCPU-minutes."]}}